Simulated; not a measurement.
{"what": "Modifying a surface, as before an etch: added HF, on hydroxylated monoclinic ZrO₂(001), with 7.5 bridging OH per nm²", "coverage": "1 HF molecule in the cell, which is 0.9 per nm², or 1/4 for each (1×1) cell of the unreconstructed face", "series": "The coverage changes, through 1, 2, 4, 6 and 8 in the cell.", "method": "Plane-wave PAW DFT in our DFT code, with a smooth cutoff centred on 570 eV, a Γ-centred 2×2 mesh, a dipole correction, and Gaussian smearing of 0.02 eV, extrapolated to zero. Slabs and gases were relaxed in r²SCAN+rVV10. RPBE, rev-vdW-DF2 and HSE06 are single points on the r²SCAN+rVV10 structures and lattice, and of those only rev-vdW-DF2 has dispersion. The cell keeps the untreated lattice, so a modified layer can be strained. Energies have no zero-point, thermal or spin–orbit terms, and none is a barrier. Each slab's energy had a search for lower electronic states, spin-polarised ones included (a lighter one in HSE06). Each gas is the lowest of a few shapes, in each functional's own lowest spin, which needn't be the measured ground state.", "starting_surface": "Zr₃₂H₁₆O₇₂, over 107.3 Å². The slab was cut from the bulk crystal, with 4 trilayers, of which the lowest is held. Water was split on it, at places that were sought with the learned potential PET-MAD and ranked in r²SCAN+rVV10. Its back has the same ending, which is held too.", "search": "Basin hopping with short anneals, on the learned potentials PET-MAD-XS and PET-MAD-S (1.6), which have no spin, tried 4,379 structures, with the added atoms on the surface, in its bonds and beneath it. The lowest structures on like materials and with other added elements were also tried here, first on a learned potential. The surface's own atoms could move, but none was added or lost. A structure didn't count if a molecule had come off (but for a hydride that hydrogen bonds hold), if two like added atoms had bonded, if one lay among the held atoms, or if it stood over 6 Å above the starting top. DFT calculated 16 of them and relaxed 15, with PET-MAD-S choosing the optimiser's steps. The lowest in this cell needn't be the real surface's form, nor one that it can reach.", "known_errors": "This surface's values haven't been checked against measurements. On elemental metals, r²SCAN+rVV10 overbound 14 measured adatoms by a mean 12% of their bonds (0.41 eV), and RPBE erred by 5%. Against nine measured enthalpies of reactions among main-group gases, the bare electronic energies were off by a mean 2% (0.16 eV) in r²SCAN+rVV10, 8% in RPBE, 5% in rev-vdW-DF2 and 2% in HSE06. Against four of tungsten's fluorides, which also lack spin–orbit coupling, r²SCAN+rVV10 overbound by a mean 7% (0.9 eV). Removal energies haven't been checked against measurements, and aren't etch rates. They can jump by several eV between coverages, with how well the hole heals. Of about 1,600 whose remaining atoms another calculation also reached, a fifth were over 10% lower with the rest in its lowest known form. RPBE's removal energies can be far below the others'. In one test each on Si, TiN and HfO₂, relaxing the slabs in RPBE at its own volume raised them by 1, 5 and 19% (up to 0.65 eV), which closed under a fifth of that difference. A second search, twice as hard and from another seed, ended over 0.05 eV a cell above or below the first in 3 of 78 plain overlayers, and in 33 of 76 rebuilt layers. Those 33 differed by a median 3% of the mean reaction energy (0.04 eV), and four by over 10%. On the same structures and one k-point, VASP differed from our DFT code by a mean 0.7% in both 173 reaction energies (0.01 eV) and 100 removal energies (0.03 eV).", "lowest_structure_in_r²SCAN+rVV10": "The added atoms lie on the surface, and break none of its back bonds. Still whole: 0 of the 1 HF.", "reaction_energies_eV (negative is downhill)": [{"reaction": "HF(g) → HF(surface, split or whole)", "mean_from_the_starting_surface": {"r²SCAN+rVV10": -1.56, "RPBE": -0.85, "rev-vdW-DF2": -1.34, "HSE06": -1.28}, "methods_on_its_sign": "they agree"}], "taking_off_an_atom": {"about": "The energy to take one atom of the surface into the gas, alone or with ligands from within 5 Å. PET-MAD-S ranked up to 12 unlike atoms that have enough within that reach, mostly with only their own and the nearest others, and DFT relaxed what the easiest of those left behind. That had no further search, so each value is an upper bound on its reaction's energy in this cell. A lone atom was taken from a modified site. Bonds and moves are net changes, since a like atom can drop into the hole. Only these products were tried.", "from_this_surface": [{"leaves_as": "H₂O(g)", "its_unpaired_electrons_in_r²SCAN+rVV10": 0, "energy_eV": {"r²SCAN+rVV10": 1.62, "RPBE": 0.78, "rev-vdW-DF2": 1.4, "HSE06": 1.35}, "methods_on_the_sign": "they agree", "bonds_cut": {"Zr–O": 2, "O–H": 1}, "net_bonds_gained_by_the_rest": {"Zr–F": 1}, "its_ligands": "It had 1 of its 2 ligands, and took 1 from other atoms.", "atoms_tried": 12, "largest_move_of_the_rest_Å": 2.18, "with_the_rest_in_its_lowest_known_form": {"about": "Another calculation reached a lower structure of the remaining atoms, as the surface with OH replaced by F (1 in the cell). Getting there from this one may take several hops, which weren't calculated.", "energy_eV": {"r²SCAN+rVV10": 1.06, "RPBE": 0.26, "rev-vdW-DF2": 0.88, "HSE06": 0.77}}}]}, "the_modified_layer": {"about": "All in r²SCAN+rVV10, as means over each group. For the surface's own atoms, two numbers are the values before and after the modification. Bonds are judged by distance. A back bond joins two of the starting surface's atoms, other than H and terminal groups, and counts as broken once it's 25% longer or another atom has gone into it. ICOHP (more negative for a stronger covalent bond, and not a bond energy) and the bond order ICOBI come from our DFT code's own, still provisional projection, and compare only between bonds of the same elements. Bader's charges are left out where their basins are in doubt. Löwdin's depend on the projection, and show only trends.", "added_atoms": [{"atoms": "1 F, bonded to 1 Zr", "height_over_those_Å": 1.77, "Bader_charge_e": -0.76, "Löwdin_charge_e": -0.53, "F–Zr": {"length_Å": 2.001, "ICOHP_eV": -5.35, "ICOBI": 0.64}}, {"atoms": "1 H, bonded to 1 O", "height_over_those_Å": 0.91, "Bader_charge_e": 0.61, "Löwdin_charge_e": 0.42, "H–O": {"length_Å": 0.965, "ICOHP_eV": -9.28, "ICOBI": 0.78}}], "lowest_and_highest_added_atom_over_the_starting_top_Å": [0.23, 0.24], "mean_distance_to_the_nearest_like_added_atom_Å": {"F": 10.26, "H": 10.26}, "the_surface's_atoms": [{"atoms": "1 O, bonded to 1 H of the added atoms", "rise_Å": 0.08, "Bader_charge_e": [-1.25, -1.28], "change_of_Löwdin_charge_e": -0.02, "back_bonds_an_atom": {"before": 2.0, "kept": 2.0}, "kept_back_bonds": {"to": "Zr", "length_Å": [1.991, 2.179], "ICOHP_eV": [-6.25, -3.72], "ICOBI": [0.896, 0.465]}}, {"atoms": "1 Zr, bonded to 1 F of the added atoms", "rise_Å": 0.16, "Bader_charge_e": [2.65, 2.74], "change_of_Löwdin_charge_e": 0.1, "back_bonds_an_atom": {"before": 6.0, "kept": 6.0}, "kept_back_bonds": {"to": "O", "length_Å": [2.11, 2.174], "ICOHP_eV": [-4.6, -3.89], "ICOBI": [0.612, 0.495]}}], "broken_back_bonds_in_the_cell": 0}, "levels_eV": {"about": "The edges are the highest filled and lowest empty levels on the mesh, from the vacuum over the top face. The whole slab's are often states of its untreated back, so the upper half's take only levels with a third or more of their weight above about the starting slab's middle, and can jump by 1 eV or more as a level crosses that share. They are a thin slab's, which may be surface states, and aren't the bulk's ionisation energy or electron affinity.", "edges": {"r²SCAN+rVV10": {"before": {"whole_slab": [-7.09, -2.69], "upper_half": [-7.09, -2.69]}, "after": {"whole_slab": [-7.15, -2.77], "upper_half": [-7.14, -2.77]}}, "HSE06": {"before": {"whole_slab": [-7.84, -2.32], "upper_half": [-7.84, -2.32]}, "after": {"whole_slab": [-7.9, -2.41], "upper_half": [-7.9, -2.41]}}}, "rise_of_the_vacuum_level_over_the_held_atoms'_potential": {"r²SCAN+rVV10": 0.06, "RPBE": 0.06, "rev-vdW-DF2": 0.05, "HSE06": 0.06}}, "other_structures": {"others_that_r²SCAN+rVV10_relaxed_to_within_0.01_to_0.2_eV_a_cell": 7, "some_with_other_sites_or_bonds (which needn't be the next lowest)": [{"r²SCAN+rVV10_energy_above_this_one_eV_a_cell": 0.07, "added_atoms": "1 F bonded to 2 Zr; 1 H bonded to 1 O. Broken bonds of the surface's own: 1."}]}, "structure": {"about": "Relaxed in r²SCAN+rVV10, in Cartesian Å, and without its 76 deepest atoms.", "cell": [[10.255, 0.0, 0.0], [0.0, 10.464, 0.0], [0.0, 0.0, 31.0]], "added": ["F 9.58 6.23 13.79", "H 7.49 6.65 13.78"], "others": ["H 8.50 3.29 13.70", "H 3.46 8.48 13.58", "H 3.46 3.26 13.55", "H 8.83 8.40 13.37", "O 8.03 3.87 13.11", "O 2.98 9.14 13.08", "O 2.92 3.89 13.07", "H 1.01 4.79 13.03", "O 8.15 8.97 12.99", "H 1.13 10.17 12.97", "O 7.22 6.46 12.87", "H 6.30 10.32 12.85", "H 6.19 4.99 12.84", "O 2.52 6.58 12.78", "O 7.61 1.25 12.78", "O 2.51 1.31 12.78", "O 0.51 9.63 12.45", "O 5.67 9.70 12.43", "O 5.59 4.38 12.37", "O 0.52 4.34 12.32", "Zr 9.00 5.49 12.02", "Zr 3.82 0.21 11.84", "Zr 3.78 5.44 11.84", "Zr 8.95 0.19 11.84", "Zr 1.72 8.00 11.62", "Zr 6.87 2.77 11.61", "Zr 1.74 2.74 11.58", "Zr 6.77 8.08 11.52", "O 5.10 1.74 11.30", "O 10.23 1.71 11.29", "O 5.05 7.00 11.28", "O 10.22 6.98 11.26", "O 8.38 3.99 10.56", "O 3.20 9.19 10.50", "O 3.22 3.96 10.49", "O 8.31 9.23 10.46", "O 7.87 6.54 10.35", "O 7.90 1.30 10.22", "O 2.75 6.51 10.21", "O 2.79 1.28 10.21", "O 6.04 3.54 9.68", "O 5.97 8.82 9.68", "O 0.85 8.81 9.68", "O 0.90 3.52 9.66"]}, "second_search": {"method": "A random sample of series was searched again, twice as hard and from another seed, with the same DFT. The rest of this record is the first search's.", "lowest_structure_in_r²SCAN+rVV10": "The added atoms lie on the surface, and break none of its back bonds. Still whole: 0 of the 1 HF.", "mean_energy_of HF(g) → HF(surface, split or whole), eV": {"r²SCAN+rVV10": -1.56, "RPBE": -0.85, "rev-vdW-DF2": -1.34}, "rise_of_the_vacuum_level_eV": {"r²SCAN+rVV10": 0.05, "RPBE": 0.06, "rev-vdW-DF2": 0.04}}, "beyond_DFT": {"method": "The RPA is exact exchange and the random-phase approximation's correlation on PBEsol's orbitals, in our DFT code, as single points without spin on the r²SCAN+rVV10 structures, and rSE adds renormalised single excitations. The slabs have one shifted k-point, or 2×2 where that needed a large correction, and 10 Å or more of vacuum, and the response a cutoff of 200 eV, with our DFT code's own corrections for the mesh and that cutoff. A 2×2 mesh moved three such energies by at most 2%, and six with large corrections by 1 to 22% (about 0.02 eV at most). 400 eV moved three on Si(100) by about 1%. These values haven't been checked against measurements.", "k_mesh": "1×1", "reaction": "HF(g) → HF(surface, split or whole)", "mean_from_the_starting_surface_eV": {"RPA": -1.33, "RPA+rSE": -1.55}, "doubts": ["rSE may overbind on a metal with an empty d shell: against 13 measured adsorptions on TiO₂ it did so by a mean 29% (0.23 eV), where the plain RPA erred by 8%."]}, "run_times": ["r²SCAN+rVV10 relaxation of the starting surface in our DFT code, with other functionals' single points (120 atoms): 1,897 s on 16 vCPUs (Intel Xeon).", "r²SCAN+rVV10 relaxations of a gas in our DFT code, with other functionals' single points, 2 runs (2 to 3 atoms): 800 to 1,851 s each on 8 vCPUs (AMD EPYC).", "relaxations with the treatment undone, on the learned potential PET-MAD-S (1.6): 122 s on 16 vCPUs (AMD EPYC).", "HSE06 single points in our DFT code, from r²SCAN+rVV10's states (120 atoms): 1,622 s on 32 vCPUs (AMD EPYC 9755).", "basin hopping on the learned potentials PET-MAD-XS and PET-MAD-S (1.6), 4 runs (122 atoms): 1,252 to 3,387 s each on 16 vCPUs (AMD EPYC, Intel Xeon).", "r²SCAN+rVV10 relaxations of a coverage's candidates in our DFT code, with other functionals' single points, 2 runs (122 atoms): 2,494 to 6,418 s each on 16 vCPUs (AMD EPYC, Intel Xeon).", "relaxations with a learned potential, and not DFT, 2 runs (122 atoms): 2 s each on one shared H100.", "r²SCAN+rVV10 relaxations of the surfaces that products leave behind, in our DFT code, with other functionals' single points (119 atoms): 2,342 s on 16 vCPUs (Intel Xeon).", "HSE06 single points in our DFT code, from r²SCAN+rVV10's states (122 atoms): 72 s on one H100.", "the RPA on PBEsol's orbitals, in our DFT code, 2 runs (120 to 122 atoms): 44 to 45 s each on one H100.", "the RPA on PBEsol's orbitals, in our DFT code (2 atoms): 10 s on one H200."]}